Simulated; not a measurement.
{"formula": "RbVF4", "space_group": "Cmmm", "property": "effective masses", "method": {"name": "r²SCAN+U without spin–orbit coupling or phonons, as the bare bands' conductivity masses, averaged over each edge's carriers at 300 K", "program": "The DFT code and BoltzTraP2 26.3.1"}, "notes": ["A carrier's mass is the harmonic mean over directions.", "The distance to the next band is the least at one k-point, among the states within 0.1 eV of the edge.", "The moments are held in their order, which a real crystal may have lost at 300 K. Another order, even of nearly the same energy, can halve or double a heavy mass.", "Values are capped at 50 mₑ. A heavier mass is only rough, and the interpolation's noise can make it far too light.", "These masses can depend strongly on the U, and with the same U two codes differed by a quarter in one of our tests. Real carriers in such a crystal may hop as small polarons, which are left out.", "The remaining notes are on the crystal's structure and ground state.", "In our tests on five chlorides and bromides, the gap in r²SCAN with a U was up to 1.5 eV too narrow. We have tested no fluoride, whose gap may be several eV too narrow.", "r²SCAN+U can choose the wrong magnetic order, or give one to a crystal that really has none.", "With a U, an order of the d orbitals can distort a crystal far more than it really does."], "caution": "Some of these results are doubtful; see the notes after them.", "structure": {"cell": {"a": 5.5, "b": 5.529, "c": 6.426}, "sites": [["Rb", "2a", 0, 0, 0], ["V", "2c", 0.5, 0, 0.5], ["F", "4f", 0.25, 0.25, 0.5], ["F", "4l", 0, 0.5, 0.2054]], "relaxed_in": "r²SCAN+U (U = 1 eV on V)", "starting_structure": "a calculated one from the Materials Cloud three-dimensional crystals database, as copied in the data set Massive Atomic Diversity"}, "values": {"electron_mass_mₑ": "over 50", "electron_masses_by_direction_mₑ": {"along b": 30, "along a": "over 50", "along c": "over 50"}, "electron_density_of_states_mass_mₑ": 21, "effective_density_of_conduction_states_at_300_K_per_cm3": 2.4e+21, "distance_to_the_next_conduction_band_of_its_spin_eV": 1.29, "hole_mass_mₑ": "over 50", "hole_masses_by_direction_mₑ": {"along b": "over 50", "along c": "over 50", "along a": "over 50"}, "hole_density_of_states_mass_mₑ": 31, "effective_density_of_valence_states_at_300_K_per_cm3": 4.3e+21, "distance_to_the_next_valence_band_of_its_spin_eV": 0.13}, "ground_state": {"method": "r²SCAN+U", "program": "dft", "energy_above_hull_meV_per_atom": 28, "magnetic_order": "antiferromagnetic"}, "notes_on_the_results": {"notes": ["Electrons: 30.1 mₑ along b, 69 along a and 120 along c, with a harmonic mean of 54. Their density-of-states mass, with all bands and valleys, is 20.9 mₑ. At the edge's own wavevector, the next band of its spin lies 1.44 eV higher. Among the states within 0.1 eV of the edge, that vertical distance falls to about 1.29 eV.", "Holes: 64 mₑ along b, 180 along c and 220 along a, with a harmonic mean of 120. Their density-of-states mass, with all bands and valleys, is 31.1 mₑ. At the edge's own wavevector, the next band of its spin lies 0.30 eV lower. Among the states within 0.1 eV of the edge, that vertical distance falls to about 0.13 eV.", "The gap of these bands, 1.72 eV, is well under HSE06's, 3.57, but HSE06 can overstate the gaps of such compounds, so either may be the nearer.", "The magnetic cell is twice as large as the crystal's primitive cell. That folds the bands, so the next band can be the same one, brought from another wavevector.", "The remaining notes are on the crystal's structure and ground state.", "The crystal's structure is within 0.1 Å of space group P4/mmm.", "The crystal's relaxation began in space group P4/mmm with 6 atoms in the primitive cell, and didn't keep that symmetry.", "The crystal lies 28 meV per atom above another structure of this formula, one built by analogy with a form of RbMnF₄, in space group Pbcm."], "on_the_method": {"known_error": "We have no test on magnets or on bands as narrow as its electrons' and holes', whose masses depend strongly on the functional and the U, and whose real carriers often hop as small polarons."}}, "run_times": {"this_property": ["r²SCAN+U single point with band energies, 4 runs (12 atoms, 200 k-points, spin-polarised): from 8 s (bands at 40 k-points) to 21 s (bands at 320 k-points) on 16 vCPUs (AMD EPYC), summing to 61 s.", "r²SCAN+U single point with band energies (12 atoms, 200 k-points, bands at 1 k-point, spin-polarised): 18 s on 4 vCPUs (AMD EPYC).", "BoltzTraP2, band interpolation and Boltzmann transport (12 atoms, 6 bands, 54 irreducible k-points): 7 s on 4 vCPUs (AMD EPYC).", "Together these used 18 vCPU-minutes."]}}